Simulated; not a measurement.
{"formula": "Ca2SiSe4", "space_group": "Pnma", "property": "point defect", "of": {"defect": "Se on Si's site"}, "method": {"name": "HSE06 supercell at one k-point, with the atoms held where r²SCAN+rVV10 left them after a search in PBEsol, and corrected for its size", "program": "VASP 6.6.1, with our DFT code for the band gap and the permittivities, and pydefect 0.10.1 for the correction"}, "notes": ["Charges from +2 to −2 were calculated, in a supercell of 56 atoms whose images lie 10.7 Å apart. There, at one mean-value k-point, away from Γ, VASP relaxed 21 defect structures with PBEsol, and then, with r²SCAN+rVV10, the best at each charge that the defect held. A relaxation stops, often at its first step in the second functional, once it is predicted to gain under 4 meV more in the first or 8 meV in the second, and that gain is counted. One that runs out of steps may have up to 50 meV left. The size correction (after Kumagai and Oba) uses a static permittivity of 7.8 to 8.6 by axis.", "Only the nearest neighbours are listed, so longer bonds may be left out.", "The remaining notes are on the crystal's structure and ground state.", "The gap in r²SCAN+rVV10 is typically 20 to 30% too narrow, by our tests."], "caution": "Some of these results are doubtful; see the notes after them.", "values": {"host_band_gap_eV": 3.46, "stable_charges": [2, 0, -1, -2], "transition_levels": [{"charges": "+2/0", "above_valence_band_eV": 0.93, "below_conduction_band_eV": 2.53}, {"charges": "0/-1", "above_valence_band_eV": 2.1, "below_conduction_band_eV": 1.35}, {"charges": "-1/-2", "above_valence_band_eV": 2.19, "below_conduction_band_eV": 1.26}]}, "structure": {"cell": {"a": 14.038, "b": 8.527, "c": 6.521}, "sites": [["Ca", "4a", 0, 0, 0], ["Ca", "4c", 0.2275, 0.25, 0.4767], ["Si", "4c", 0.4074, 0.25, 0.9005], ["Se", "4c", 0.0586, 0.25, 0.7297], ["Se", "4c", 0.4085, 0.25, 0.2464], ["Se", "8d", 0.1702, 0.5399, 0.2606]], "relaxed_in": "r²SCAN+rVV10", "starting_structure": "a calculated one from the Materials Project"}, "ground_state": {"method": "r²SCAN+rVV10", "program": "our DFT code", "energy_above_hull_meV_per_atom": 8, "magnetic_order": "none"}, "notes_on_the_results": {"notes": ["VASP then ran HSE06 on five of the defect's structures and on the perfect cell, with the atoms held. Those are the states that were stable in r²SCAN or might become so, and the hybrid hasn't tested any other charge. The valence-band top is the perfect cell's highest level, moved by r²SCAN's step from its k-point to the true top, and the gap of 3.5 eV is HSE06's by our DFT code.", "As the Fermi level rises through the gap, the defect's charge goes from +2 to 0, then −1, then −2. (+2/0) lies 0.93 eV above the valence-band top and 2.53 eV below the conduction-band bottom. It takes more than one electron at once (negative U), and there the charge +1 lies 0.13 eV higher. (0/−1) lies 2.10 eV above the valence-band top and 1.35 eV below the conduction-band bottom. (−1/−2) lies 2.19 eV above the valence-band top and 1.26 eV below the conduction-band bottom.", "Counting from the valence-band top, the study from r²SCAN+rVV10's energies, in the same gap, has (+2/0) at 0.71 eV; (0/−1) at 2.03 eV; (−1/−2) at 2.19 eV.", "At a charge of +2, it has 3 Se at 2.33 to 2.40 Å, where Si had 4 Se at 2.26 to 2.29 Å (of which 1 Se is now 3.28 Å away), and one Se atom has moved 1.1 Å away from the defect's site, and two Se have formed a bond of 2.40 Å. At a charge of 0, it has 4 Se at 2.47 to 2.53 Å, where Si had 4 Se at 2.26 to 2.29 Å. At a charge of −1, with one unpaired electron and 89% of the atoms' spin on two Se, it has 3 Se at 2.51 to 2.55 Å, where Si had 4 Se at 2.26 to 2.29 Å (of which 1 Se is now 3.07 Å away), and lies 0.6 Å off the site. At a charge of −2, it has 3 Se at 2.54 to 2.57 Å, where Si had 4 Se at 2.26 to 2.29 Å (of which 1 Se is now 4.12 Å away), and lies 0.7 Å off the site, and one Se atom has moved 1.2 Å away from the defect's site.", "The charge −1 is stable by only 0.04 eV, which is within this method's error, so it may not be stable at all. HSE06 often makes so wide a gap too narrow, by a few tenths of an eV or, in the widest, by over 2 eV, so levels may lie further from one edge or both than is given, and one just inside the true gap may be missed.", "The remaining notes are on the crystal's structure and ground state.", "Learned potentials relaxed some other structures of this formula and put them higher, and DFT didn't calculate them, so one may still be lower."], "on_the_method": {"known_error": "This sort of defect wasn't checked systematically, but donors' levels deeper than 0.1 eV were 0.3 eV from measured ones on average, and anion vacancies' 0.5 eV."}}, "run_times": {"this_property": ["Our DFT code, r²SCAN single point (28 atoms, 12 k-points): 21 s on 4 vCPUs (AMD EPYC).", "Our DFT code, r²SCAN single point (28 atoms, 48 k-points): 18 s on 16 vCPUs (AMD EPYC).", "Our DFT code, r²SCAN single point with band energies, 3 runs (28 atoms, 12 k-points): from 12 s (bands at 12 k-points) to 42 s (bands at 80 k-points) on 16 vCPUs (AMD EPYC), summing to 78 s.", "Our DFT code, HSE06 single point with band energies (28 atoms, 18 k-points, bands at 3 k-points): 4.7 min on 32 vCPUs (AMD EPYC).", "Our DFT code, r²SCAN single point with band energies (28 atoms, 30 k-points, bands at 4 k-points): 15 s on 16 vCPUs (AMD EPYC).", "Our DFT code, r²SCAN DFPT Γ-point phonons, permittivity and Born charges with their ground state (28 atoms, 24 k-points, further k-points of its own for the field's response): 3.1 min on 16 vCPUs (AMD EPYC).", "pydefect, finite-size charge corrections, 23 runs: 2 to 4 s each on 4 vCPUs (AMD EPYC), summing to 65 s.", "Its runs, timed or not, include those on the perfect crystal, and the semilocal search for the defect's structures."]}}